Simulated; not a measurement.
{"formula": "Ba2SrCaAu", "space_group": "P4/mmm", "property": "Bader charges", "method": {"name": "r²SCAN, with Bader's analysis of the density", "program": "our DFT code", "known_error": "In our tests on over 100 crystals, our DFT code's and VASP's mean charges of an element differed by 0.01 e in the median, and by about 0.3 e at most, in perchlorates, where our DFT code's match a calculation with all the electrons."}, "notes": ["A Bader charge is not an oxidation state: in a salt it's usually smaller, and in an alloy it also counts how the atoms share the space.", "Our own script averages the atoms' charges, and gives any maximum of the density on a bond between two like atoms of a non-metal or metalloid to those atoms.", "Electrons between the atoms, as in an electride, count as an atom's unless the density has a maximum there.", "The values leave out spin–orbit coupling."], "values": {"mean_charges_e": {"Ba": 0.89, "Sr": -0.31, "Ca": 0.65, "Au": -2.12}, "mean_basin_volumes_Å3": {"Ba": 41.6, "Sr": 71.4, "Ca": 38.7, "Au": 55.8}}, "structure": {"cell": {"a": 6.466, "c": 5.96}, "sites": [["Ba", "2e", 0, 0.5, 0.5], ["Sr", "1a", 0, 0, 0], ["Ca", "1c", 0.5, 0.5, 0], ["Au", "1d", 0.5, 0.5, 0.5]], "relaxed_in": "r²SCAN", "starting_structure": "a calculated one from the Alexandria database"}, "ground_state": {"method": "r²SCAN", "program": "our DFT code", "energy_above_hull_meV_per_atom": 47, "magnetic_order": "none"}, "run_times": {"this_property": ["Our DFT code, r²SCAN single point with Bader charges (5 atoms, 360 k-points): 19 s on 4 vCPUs (AMD EPYC)."]}}